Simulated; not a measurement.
{"material": "amorphous SiO₂/largely crystalline HfO₂ with an oxide layer of 50% Mg and 50% Ti", "family": "dipole layers between amorphous silica and largely crystalline hafnia", "design": {"dopant": "Mg", "codopant": "Ti", "share": 50}, "added_cations_1e14_per_cm2": {"Mg": 3.63, "Ti": 3.63}, "method": "Learned potentials made this structure. NEP89 quenched the two films, and PET-MAD relaxed them, and then, with every mass set to 25 u, melted the middle of the stack at 5000 K, held it at 3200 K for 4.5 ps, cooled it to 1400 K in 9 ps and then to 100 K, and relaxed it. r²SCAN at 500 eV (PAW, Γ point, dipole correction) then relaxed it for up to 12 steps, towards 0.12 eV/Å. Atoms tagged 0 stayed where the potentials put them, and those tagged 2 moved as one body. The undoped stacks' and crystalline oxides' values were calculated beforehand in the DFT code, with the same PAW files. A threshold shift is the vacuum step of a blank, which is the same stack with a layer of HfO₂, less this stack's.", "check_against_measurements": "This method missed its check: for six elements, differences between mean shifts were 0.32 V off, where 0.25 was allowed and predicting no change gives 0.44. That supports a large change's direction, and not its size. The other quantities are unchecked. Measured with Ti alone, in other stacks: about +0.25 V for 1 nm of its oxide (Maeng et al., Applied Physics Letters 96, 082905, 2010).", "limits": "There is no silicon channel, gate metal or fixed charge, and the layer was put at the interface by hand. The potentials have no explicit long-range electrostatics. PET-MAD's energies favour large dipoles more than r²SCAN's do, so it probably exaggerates differences between layers. The slab's free faces can set its gap. The melt's height is fixed by an assumed volume for each oxide, which the added thickness mostly repeats.", "note": "This is one small glass. Its step scatters from glass to glass by 0.6 to 1.2 V, depending on the layer, so only the mean of many is a prediction. A state's shares are as the DFT code divides it among the atoms, and another division would give other shares.", "zero_of_the_shifts": "The blank only adds HfO₂ to HfO₂, which should shift nothing, yet its vacuum step lies 0.26 ± 0.05 V from that of the stack with no layer, for an unknown cause. So the zero of these shifts is unsure by about that much, and those from the blank were mostly more negative than the measured ones. This layer's mean shift is negative from the blank and positive from the stack with no layer, so the calculation doesn't show which way it moves a threshold.", "threshold_shift_of_all_cells_V": {"mean": -0.203, "standard_error": 0.084, "cells": 128, "mean_from_the_stack_with_no_layer": 0.062}, "r2SCAN": {"vacuum_step_hafnia_less_silica_eV": -1.55, "slab_gap_eV": 2.89, "highest_filled_state_shares": {"O": 0.94, "Si": 0.04, "Hf": 0.0, "Mg": 0.01, "Ti": 0.0}, "lowest_empty_state_shares": {"O": 0.18, "Si": 0.01, "Hf": 0.01, "Mg": 0.0, "Ti": 0.8}, "threshold_shift_V": 0.088, "largest_force_left_eV_per_angstrom": 0.089, "dopants": {"Mg": {"effective_coordination_number": 4.01, "oxygen_bond_angstrom": 2.01, "share_of_its_oxygens_on_Si": 0.47, "share_of_its_oxygens_on_Hf": 0.47}, "Ti": {"effective_coordination_number": 4.25, "oxygen_bond_angstrom": 1.863, "share_of_its_oxygens_on_Si": 0.27, "share_of_its_oxygens_on_Hf": 0.6}}, "Si_O_Si_bridges": 44, "oxygens_on_one_Si": 8, "O_O_bonds": 0}, "structure_from_the_learned_potentials": {"cell_angstrom": [10.5, 10.5, 29.0], "elements": "O Si O O O O O O O O O O O Si Si Si O O Si Si O O O O Si Si O Si Si O Si O Si O O O O Si O Si Si O O O Si O O O O O Si O O O O O O O Si O Si O Si O O Si Si Si Si O O O Hf O O Hf Hf O O O O O O O O O O O O Hf O O O Hf O Hf O O O O O O Hf O Hf O O Hf Hf Hf O O Hf O O O Hf Hf O O O O Hf O Hf Hf O Hf O Hf O Hf O O Hf Hf O O O Hf O O O Hf Mg O Ti O O O Ti Mg Mg O Ti Mg O O O O Ti O O O", "tags": "01100111000100001100110111110001100100111000001010010110000111100011001111121122222111212221111211212221112211212222112211212122112221122211121211111111111111111111", "positions_angstrom": [[9.02, 7.674, 6.348], [9.916, 6.95, 11.597], [3.251, 5.332, 10.561], [6.569, 7.898, 8.958], [5.704, 0.952, 8.0], [2.544, 8.894, 13.013], [8.81, 7.554, 10.509], [2.231, 1.789, 10.19], [7.184, 9.766, 6.41], [5.627, 4.313, 5.782], [6.888, 3.154, 7.666], [0.343, 2.947, 12.035], [9.786, 10.264, 6.308], [10.114, 6.482, 6.686], [3.222, 9.884, 6.628], [6.782, 3.162, 6.038], [4.106, 4.366, 15.389], [1.9, 2.636, 15.133], [4.653, 4.762, 7.048], [9.652, 3.538, 6.322], [5.734, 5.959, 10.659], [9.728, 8.046, 12.786], [3.261, 10.345, 8.18], [5.993, 2.627, 10.027], [4.575, 5.286, 11.602], [2.396, 6.686, 10.226], [2.096, 9.837, 10.477], [2.488, 8.992, 14.651], [9.175, 4.836, 8.944], [6.327, 1.685, 5.548], [5.993, 0.391, 6.476], [7.238, 9.782, 10.616], [3.146, 9.193, 11.536], [0.166, 2.249, 6.181], [3.303, 5.57, 6.623], [9.525, 5.477, 12.285], [5.41, 5.811, 8.013], [2.508, 6.942, 7.04], [4.621, 9.92, 11.621], [6.568, 2.74, 11.539], [7.882, 8.619, 9.671], [2.224, 7.022, 8.633], [3.272, 8.268, 6.548], [9.987, 6.098, 8.278], [8.67, 9.215, 6.838], [1.891, 0.118, 6.007], [3.427, 7.772, 10.844], [4.352, 3.371, 7.884], [6.444, 1.226, 12.197], [10.084, 5.055, 5.876], [0.534, 0.724, 6.71], [10.006, 4.307, 10.161], [1.067, 7.062, 6.329], [2.028, 1.15, 12.822], [8.454, 7.472, 15.188], [8.748, 9.251, 8.46], [8.274, 3.358, 5.467], [9.363, 3.619, 7.906], [5.638, 2.512, 8.473], [2.97, 3.451, 12.265], [6.225, 10.12, 11.848], [4.444, 6.085, 12.964], [9.62, 3.937, 11.664], [4.597, 10.316, 5.908], [0.81, 0.624, 8.34], [6.348, 6.304, 9.213], [1.91, 2.39, 11.731], [2.396, 1.323, 14.406], [2.168, 0.381, 9.23], [7.698, 5.417, 9.208], [6.029, 6.652, 15.454], [0.914, 6.827, 10.949], [0.743, 7.018, 16.999], [6.666, 1.377, 16.018], [2.097, 8.543, 17.942], [1.96, 0.775, 23.101], [1.993, 9.956, 19.381], [0.366, 6.189, 19.027], [3.709, 7.174, 23.532], [3.709, 9.981, 23.473], [7.208, 9.983, 23.481], [7.211, 1.924, 23.531], [3.71, 4.732, 23.478], [8.729, 6.55, 17.572], [7.189, 3.528, 19.692], [3.741, 6.104, 19.711], [8.95, 4.778, 21.525], [4.108, 8.976, 15.057], [8.958, 7.5, 21.717], [8.959, 0.778, 23.103], [5.458, 10.026, 21.519], [1.729, 1.06, 18.19], [5.423, 6.069, 17.739], [5.515, 10.118, 19.345], [2.493, 6.046, 17.429], [1.96, 6.026, 23.105], [9.064, 3.892, 17.89], [5.316, 3.411, 17.818], [8.949, 10.027, 21.519], [9.087, 1.593, 16.941], [7.208, 4.734, 23.486], [5.459, 4.778, 21.524], [5.461, 0.777, 23.105], [7.185, 9.007, 19.946], [5.576, 4.89, 19.461], [4.503, 0.585, 17.289], [3.709, 1.922, 23.531], [0.21, 3.363, 22.005], [0.119, 2.416, 18.199], [1.988, 4.973, 19.367], [1.957, 4.774, 21.523], [8.583, 9.336, 17.438], [3.712, 8.612, 22.002], [1.96, 2.247, 21.714], [5.46, 7.499, 21.72], [1.957, 10.023, 21.518], [3.83, 7.46, 18.262], [8.957, 5.31, 19.367], [0.207, 9.982, 23.471], [0.21, 7.174, 23.531], [9.866, 1.211, 19.473], [0.16, 9.096, 19.813], [0.21, 8.611, 22.001], [3.815, 0.821, 19.702], [7.21, 3.368, 22.008], [8.859, 10.035, 19.39], [7.211, 7.176, 23.534], [3.71, 3.363, 22.005], [0.291, 3.701, 19.851], [7.319, 2.656, 17.724], [0.211, 1.923, 23.53], [8.958, 6.028, 23.108], [5.462, 2.25, 21.719], [7.173, 6.082, 19.688], [7.146, 7.726, 16.893], [5.461, 6.027, 23.109], [8.96, 2.251, 21.717], [0.208, 4.732, 23.476], [3.744, 8.807, 19.855], [3.549, 2.192, 18.303], [3.68, 3.555, 19.854], [1.96, 7.497, 21.715], [1.973, 3.544, 17.851], [7.209, 8.616, 22.005], [4.198, 3.337, 13.718], [7.199, 4.152, 16.114], [8.177, 0.177, 16.114], [9.017, 10.258, 14.577], [5.512, 8.623, 17.925], [0.357, 5.367, 16.017], [5.152, 0.202, 15.686], [2.113, 4.382, 15.956], [5.177, 7.6, 13.934], [7.032, 0.855, 18.777], [8.432, 8.67, 13.896], [8.936, 5.139, 16.151], [6.683, 9.434, 15.682], [1.93, 10.446, 15.125], [5.514, 3.836, 12.205], [8.12, 3.236, 11.724], [5.565, 4.998, 16.182], [4.116, 1.344, 14.52], [1.572, 7.874, 15.352], [6.662, 9.014, 13.018]]}, "structure_after_r2SCAN": {"cell_angstrom": [10.5, 10.5, 29.0], "elements": "O Si O O O O O O O O O O O Si Si Si O O Si Si O O O O Si Si O Si Si O Si O Si O O O O Si O Si Si O O O Si O O O O O Si O O O O O O O Si O Si O Si O O Si Si Si Si O O O Hf O O Hf Hf O O O O O O O O O O O O Hf O O O Hf O Hf O O O O O O Hf O Hf O O Hf Hf Hf O O Hf O O O Hf Hf O O O O Hf O Hf Hf O Hf O Hf O Hf O O Hf Hf O O O Hf O O O Hf Mg O Ti O O O Ti Mg Mg O Ti Mg O O O O Ti O O O", "tags": "01100111000100001100110111110001100100111000001010010110000111100011001111121122222111212221111211212221112211212222112211212122112221122211121211111111111111111111", "positions_angstrom": [[9.02, 7.674, 6.348], [9.934, 6.961, 11.57], [3.279, 5.327, 10.552], [6.569, 7.898, 8.958], [5.704, 0.952, 8.0], [2.602, 8.914, 12.954], [8.797, 7.557, 10.507], [2.186, 1.777, 10.189], [7.184, 9.766, 6.41], [5.627, 4.313, 5.782], [6.888, 3.154, 7.666], [0.228, 2.905, 12.039], [9.786, 10.264, 6.308], [10.114, 6.482, 6.686], [3.222, 9.884, 6.628], [6.782, 3.162, 6.038], [4.042, 4.444, 15.245], [1.9, 2.64, 15.09], [4.653, 4.762, 7.048], [9.652, 3.538, 6.322], [5.768, 5.992, 10.673], [9.802, 8.097, 12.718], [3.261, 10.345, 8.18], [5.98, 2.646, 10.022], [4.592, 5.34, 11.588], [2.41, 6.674, 10.214], [2.069, 9.815, 10.446], [2.472, 8.996, 14.586], [9.175, 4.836, 8.944], [6.327, 1.685, 5.548], [5.993, 0.391, 6.476], [7.247, 9.822, 10.576], [3.159, 9.197, 11.468], [0.166, 2.249, 6.181], [3.303, 5.57, 6.623], [9.512, 5.504, 12.285], [5.41, 5.811, 8.013], [2.508, 6.942, 7.04], [4.609, 9.971, 11.505], [6.515, 2.772, 11.539], [7.877, 8.625, 9.662], [2.224, 7.022, 8.633], [3.272, 8.268, 6.548], [9.987, 6.098, 8.278], [8.67, 9.215, 6.838], [1.891, 0.118, 6.007], [3.45, 7.771, 10.8], [4.352, 3.371, 7.884], [6.411, 1.252, 12.177], [10.084, 5.055, 5.876], [0.534, 0.724, 6.71], [9.974, 4.306, 10.177], [1.067, 7.062, 6.329], [1.91, 1.116, 12.782], [8.467, 7.559, 15.05], [8.748, 9.251, 8.46], [8.274, 3.358, 5.467], [9.363, 3.619, 7.906], [5.638, 2.512, 8.473], [2.822, 3.445, 12.257], [6.204, 10.155, 11.78], [4.424, 6.138, 12.938], [9.563, 3.958, 11.676], [4.597, 10.316, 5.908], [0.81, 0.624, 8.34], [6.348, 6.304, 9.213], [1.799, 2.368, 11.716], [2.333, 1.311, 14.344], [2.168, 0.381, 9.23], [7.698, 5.417, 9.208], [6.079, 6.723, 15.28], [0.928, 6.799, 10.928], [0.621, 7.083, 16.843], [6.622, 1.44, 15.823], [2.006, 8.638, 17.746], [1.907, 0.905, 22.879], [1.926, 10.065, 19.16], [0.31, 6.297, 18.873], [3.656, 7.304, 23.311], [3.656, 10.111, 23.252], [7.155, 10.113, 23.26], [7.158, 2.054, 23.31], [3.656, 4.862, 23.257], [8.749, 6.638, 17.368], [7.156, 3.654, 19.488], [3.698, 6.234, 19.512], [8.896, 4.908, 21.303], [4.077, 8.976, 15.033], [8.905, 7.63, 21.496], [8.905, 0.908, 22.882], [5.405, 10.156, 21.298], [1.703, 1.167, 17.972], [5.327, 6.156, 17.51], [5.459, 10.226, 19.128], [2.407, 6.138, 17.273], [1.906, 6.156, 22.884], [9.015, 3.977, 17.678], [5.282, 3.499, 17.621], [8.895, 10.157, 21.298], [9.052, 1.678, 16.746], [7.154, 4.864, 23.265], [5.405, 4.908, 21.303], [5.407, 0.907, 22.883], [7.136, 9.127, 19.727], [5.513, 5.005, 19.236], [4.494, 0.666, 17.148], [3.656, 2.052, 23.31], [0.157, 3.493, 21.784], [0.085, 2.521, 17.982], [1.943, 5.091, 19.158], [1.904, 4.904, 21.301], [8.57, 9.414, 17.254], [3.658, 8.742, 21.781], [1.907, 2.377, 21.492], [5.406, 7.629, 21.498], [1.904, 10.153, 21.296], [3.752, 7.57, 18.044], [8.907, 5.388, 19.161], [0.154, 10.112, 23.249], [0.157, 7.304, 23.31], [9.868, 1.311, 19.268], [0.102, 9.196, 19.608], [0.157, 8.741, 21.78], [3.765, 0.951, 19.517], [7.156, 3.498, 21.787], [8.817, 10.16, 19.187], [7.158, 7.306, 23.312], [3.657, 3.493, 21.783], [0.232, 3.811, 19.636], [7.28, 2.751, 17.523], [0.158, 2.053, 23.309], [8.905, 6.158, 22.887], [5.409, 2.38, 21.498], [7.116, 6.199, 19.405], [7.123, 7.804, 16.757], [5.407, 6.157, 22.888], [8.906, 2.381, 21.496], [0.155, 4.862, 23.255], [3.684, 8.938, 19.624], [3.501, 2.298, 18.11], [3.633, 3.677, 19.641], [1.906, 7.627, 21.494], [1.926, 3.646, 17.668], [7.156, 8.746, 21.784], [4.084, 3.323, 13.65], [7.155, 4.215, 15.906], [8.147, 0.249, 15.936], [8.99, 10.326, 14.404], [5.469, 8.7, 17.74], [0.299, 5.421, 15.854], [5.138, 0.243, 15.554], [2.06, 4.478, 15.788], [5.165, 7.683, 13.832], [7.005, 0.952, 18.562], [8.442, 8.724, 13.744], [8.879, 5.216, 15.931], [6.664, 9.496, 15.546], [1.894, 10.437, 15.07], [5.427, 3.855, 12.174], [8.044, 3.308, 11.758], [5.532, 5.082, 15.973], [4.054, 1.334, 14.391], [1.52, 7.87, 15.202], [6.616, 9.04, 12.936]]}, "run_times": ["melt and quench of 2 cells with the learned potential PET-MAD, 64 runs (164 atoms): 3,174 to 5,339 s each on 4 vCPUs (AMD EPYC, Intel Xeon).", "r²SCAN relaxation, 128 runs (164 atoms): 105 to 850 s each on 16 vCPUs (AMD EPYC, Intel Xeon).", "HSE06 single point, 4 runs (164 atoms): 424 to 1,184 s each on 16 vCPUs (AMD EPYC, Intel Xeon)."]}